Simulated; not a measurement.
{"formula": "La5CuPb3", "space_group": "P6_3/mcm", "property": "magnetic moments under pressure", "method": {"name": "r²SCAN, from cells of slightly less and more volume with the shape and atoms relaxed, at 0 K", "program": "dft", "known_error": "In our tests of r²SCAN on three strongly magnetic metals, the net moment's fall with pressure was within 12% of the measured one in two of them, but three times too small in YFe₂, and in 29 crystals whose d ln m/d ln V was 1 or more, another meta-GGA found no magnetic order in half, and typically differed by a factor of two in the rest."}, "notes": ["The values leave out spin–orbit coupling.", "The remaining notes are on the crystal's structure and ground state.", "r²SCAN can give a metal moments that are too large, or that the real one lacks, and can choose the wrong order."], "structure": {"cell": {"a": 9.749, "c": 7.054}, "sites": [["La", "4d", "1/3", "2/3", 0], ["La", "6g", 0.2571, 0, 0.25], ["Cu", "2b", 0, 0, 0], ["Pb", "6g", 0.6148, 0, 0.25]], "relaxed_in": "r²SCAN", "starting_structure": "a calculated one from the Materials Project"}, "values": {"log_moment_slope_with_log_volume": -0.23, "hydrostatic_bulk_modulus_GPa": 46.4}, "ground_state": {"method": "r²SCAN", "program": "dft", "energy_above_hull_meV_per_atom": 38, "magnetic_order": "ferromagnetic"}, "notes_on_the_results": {"notes": ["With 2% less and more volume (steps of 0.02 in ln V), and the shape and atoms relaxed, in the same magnetic order, the pressure changes by +0.97 and −0.88 GPa, which is a bulk modulus of 46.4 GPa. Each 1% of volume changes a by 0.19% and c by 0.62%.", "The integral of the spin density's size, which is 0.26 μB per atom, changes by +0.45% when squeezed and by −0.45% when stretched, so d ln m/d ln V is −0.23. The net moment changes by +0.009 and −0.012 μB per formula unit."]}, "run_times": {"this_property": ["r²SCAN relaxation in a fixed cell, 7 runs (18 atoms, 175 k-points, spin-polarised): from 36 s (1 step) to 83 s (4 steps) on 16 vCPUs (AMD EPYC), summing to 6.6 min."]}}